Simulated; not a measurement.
{"formula": "Pb9O4Br10", "space_group": "P4/n", "property": "band gap", "method": {"name": "HSE06, without phonons or spin–orbit coupling, but for the values that name the coupling", "program": "dft", "known_error": "In our tests on ten halides of Tl or Pb, HSE06 without spin–orbit coupling missed the measured gap by 0.3 eV on average, either way."}, "notes": ["The change that spin–orbit coupling makes to the gap is from HSE06 made self-consistent with it.", "HSE06's band edges weren't searched for again with the coupling, so its gap with that may really be narrower.", "In our tests on five halides of Tl or Pb, HSE06's gap with the coupling was 0.4 to 1.0 eV narrower than the measured one."], "caution": "The crystal's structure or ground state is in some doubt; see the notes after the results.", "structure": {"origin_choice": 2, "cell": {"a": 12.263, "c": 8.308}, "sites": [["Pb", "2c", 0.25, 0.25, 0.2173], ["Pb", "8g", 0.0081, 0.6778, 0.1881], ["Pb", "8g", 0.1093, 0.6977, 0.6462], ["O", "8g", 0.1403, 0.7063, 0.3739], ["Br", "2a", 0.25, 0.75, 0], ["Br", "2c", 0.25, 0.25, 0.8821], ["Br", "8g", 0.0421, 0.1228, 0.1253], ["Br", "8g", 0.0657, 0.1283, 0.5806]], "relaxed_in": "r²SCAN+rVV10", "starting_structure": "a calculated one from the Materials Project"}, "values": {"band_gap_eV": 3.63, "gap_type": "indirect", "valence_top_at": "A", "conduction_bottom_at": "M", "least_direct_gap_eV": 3.71, "least_direct_gap_at": "M", "band_gap_with_spin_orbit_eV": 3.05, "least_direct_gap_with_spin_orbit_eV": 3.12}, "ground_state": {"method": "r²SCAN+rVV10", "program": "dft", "energy_above_hull_meV_per_atom": 0, "band_gap_eV": 3.1, "band_gap_with_spin_orbit_eV": 2.54, "magnetic_order": "none"}, "notes_on_the_results": {"notes": ["The remaining notes are on the crystal's structure and ground state.", "The ground state's band edges weren't searched for again with spin–orbit coupling, so its gap with that may be too wide."]}, "run_times": {"this_property": ["HSE06 single point with band energies, 2 runs (46 atoms, 4 k-points): 23 s (bands at 2 k-points) and 41 s (bands at 4 k-points) on 32 vCPUs (AMD EPYC).", "HSE06+SOC single point with band energies (46 atoms, 4 k-points, bands at 2 k-points): 4.4 min on 32 vCPUs (AMD EPYC).", "Together these used 2.9 vCPU-hours."]}}